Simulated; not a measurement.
{"formula": "V3Ni4As4", "space_group": "Pm", "property": "magnetic moments under pressure", "method": {"name": "r²SCAN, from cells of slightly less and more volume with the shape and atoms relaxed, at 0 K", "program": "dft", "known_error": "In our tests of r²SCAN on three strongly magnetic metals, the net moment's fall with pressure was within 12% of the measured one in two of them, but three times too small in YFe₂, and in 29 crystals whose d ln m/d ln V was 1 or more, another meta-GGA found no magnetic order in half, and typically differed by a factor of two in the rest."}, "notes": ["The remaining notes are on the crystal's structure and ground state.", "r²SCAN can give a metal moments that are too large, or that the real one lacks, and can choose the wrong order."], "values": {"log_moment_slope_with_log_volume": 2.52, "hydrostatic_bulk_modulus_GPa": 136}, "structure": {"cell": {"a": 6.007, "b": 3.704, "c": 6.915, "beta": 90.89}, "sites": [["V", "1a", 0, 0, 0], ["V", "1a", 0.4902, 0, 0.1343], ["V", "1b", 0.5538, 0.5, 0.4947], ["Ni", "1a", 0.4009, 0, 0.7581], ["Ni", "1a", 0.8796, 0, 0.3747], ["Ni", "1b", 0.1792, 0.5, 0.252], ["Ni", "1b", 0.6608, 0.5, 0.8742], ["As", "1a", 0.2596, 0, 0.4463], ["As", "1a", 0.791, 0, 0.6941], ["As", "1b", 0.2678, 0.5, 0.921], ["As", "1b", 0.7862, 0.5, 0.1895]], "relaxed_in": "r²SCAN", "starting_structure": "a calculated one from the Open Quantum Materials Database"}, "ground_state": {"method": "r²SCAN", "program": "dft", "energy_above_hull_meV_per_atom": 0, "magnetic_order": "ferrimagnetic"}, "notes_on_the_results": {"notes": ["With 2% less and more volume (steps of 0.02 in ln V), and the shape and atoms relaxed, in the same magnetic order, the pressure changes by +2.86 and −2.59 GPa, which is a bulk modulus of 136 GPa. Each 1% of volume changes a by 0.44%, b by 0.32% and c by 0.24%, and the angles too.", "The integral of the spin density's size, which is 0.57 μB per atom, changes by −5.07% when squeezed and by +5.00% when stretched, so d ln m/d ln V is 2.52. The net moment changes by −0.043 and +0.043 μB per formula unit."]}, "run_times": {"this_property": ["r²SCAN relaxation in a fixed cell, 7 runs (11 atoms, 540 k-points, spin-polarised): from 51 s (2 steps) to 4.9 min (4 steps) on 16 vCPUs, summing to 15 min."]}}